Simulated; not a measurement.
{"kind": "a ferroelectric domain wall's energy and its barrier to moving", "material": "CdS", "phase": "wurtzite (P6₃mc), whose non-polar parent has flat hexagonal layers. That phase is assumed, and needn't be the stable one, nor switch in practice", "condition": "on its own relaxed lattice", "wall": "180° wall on (21-30), an IDB* with a kink every 2½ cells, whose step moves those kinks", "method": "Plane-wave PAW DFT at 0 K, with no applied field and no zero-point energy, in our DFT code, whose builds are named with the runs below. The main method is r²SCAN+rVV10, on whose forces the structures were relaxed. The periodic cell has 108 sites and two walls, and is 37 Å long. Its first two vectors are the single domain's, and its third was free. The two domains were joined at a plane and relaxed, from 3 starts. The learned potential PET-MAD then relaxed 15 shaken or shifted copies of one wall, and DFT tried 1 of the other forms that it found. The step is a climbing elastic band of 7 images, on which one wall moves by 1.36 Å to its next like place, everywhere at once. PET-MAD relaxed 4 starting paths, and DFT 2 of them, with steps that the potential proposed. All that was done again in r²SCAN and PBEsol, each from its own relaxed crystal. The values in LDA and HSE06 are single points on the main method's structures, stretched to each one's own lattice, which tend to agree better than separate relaxations would. Our DFT code's energies are on a 3×2×1 k-mesh through Γ, where the relaxations had it shifted, at a cutoff of 390 eV (300 in HSE06). Its search for lower electronic states was on for each of those points, which were closed shells, without spin. A real wall moves far more easily, by small nuclei and with the help of heat.", "numerical_checks": "In a few early wurtzites and PbTiO₃, VASP's wall energies and barriers on the same structures lay within 3% of these. In 19 walls a search three times as wide changed no energy by over 0.1%, and lowered no barrier by over 3.4 mJ/m² (7%). In short cells of 17 wurtzites and PbTiO₃ the RPA's wall energies lay 3 to 14% over r²SCAN's, and its barriers within 9%. In AgI, CuI and CuBr its energies were 25 to 290% higher, and its barriers up to 41%. In nine fluorites its energies lay within 3%, but for the Pbca wall's, which were about 10 mJ/m² (35 to 71%) lower, and its barriers were up to 54% higher. In longer cells GaN's values moved by under 1%, and the energy and barrier of PbTiO₃'s 90° wall by 1.5 and 11%.", "series": ["Domain walls in CdS, on its own relaxed lattice, changing the wall", "The 180° wall on (21-30), an IDB* with a kink every 2½ cells, whose step moves those kinks, in bulk CdS that is strained across its polar axis, changing the biaxial strain", "The 180° wall on (21-30), an IDB* with a kink every 2½ cells, whose step moves those kinks, in crystals of the wurtzite family on their own lattices, changing the crystal"], "lab_check": "No measured barrier or binding energy was found, nor any directly measured wall energy, so those are unchecked. The main method met five of six marks on walls' structure and gap, which were set beforehand. At GaN's (10-10) wall one domain's Ga layers lie 7.5 pm along c from the other's N layers, against a measured 8 ± 1 (7% less), and the wall expands by 4.7 pm, against 0 ± 4, which is the miss (1.7% of the planes' spacing; Labat et al., doi:10.1021/acsnano.5b03857). That plane is lower than (11-20), as is seen. The gap there is unchanged within 0.4%, where luminescence suggests a fall of 0.55% (arXiv:1607.04036). That met its mark only barely, so small changes of a gap shouldn't be trusted. In GaN with 31% Sc, the steps between facing columns are 2% larger for the metals, and 15% smaller for N, than those imaged in a film that its authors modelled at that share (arXiv:2312.08645).", "wall_energy_mJ_per_m2": {"r²SCAN+rVV10": 135.4, "r²SCAN": 118.6, "PBEsol": 118.0, "LDA": 140.2, "HSE06": 107.4}, "barrier_to_one_step_mJ_per_m2": {"r²SCAN+rVV10": 62.7, "r²SCAN": 61.8, "PBEsol": 66.7, "LDA": 73.0, "HSE06": 62.6}, "agreement": "The methods agree on the sign of the wall's energy, and span 23% of the largest value. The methods agree on the sign of the barrier, and span 15% of the largest value.", "frame": "The wall lies in the xy plane, with the domain A above it and B below, and a step moves it upwards, so that B grows. From the non-polar parent, A's cations are shifted against its anions towards +x, and B's towards −x, and at a 90° wall both towards +z as well. A row is a line of atoms along x.", "in_r²SCAN+rVV10": {"single_domain": {"lattice_Å": {"a": 4.144, "c": 6.736}, "change_of_polarisation_as_the_wall_passes_by_Berry_phases_µC_per_cm2": 105.7}, "expansion_across_the_wall_pm": 12, "offset_of_A's_cation_lattice_from_B's_along_x_and_y_pm": [105, 0], "rows_across_the_wall": {"columns": "element, height above the wall (Å), shift along x (Å) from the middle of its three anions in the basal plane and the two along c", "rows": ["Cd -8.6 -0.830", "Cd -7.7 -0.830", "Cd -7.2 -0.830", "Cd -6.3 -0.828", "Cd -5.9 -0.835", "Cd -5.0 -0.832", "Cd -4.5 -0.836", "Cd -3.6 -0.823", "Cd -3.2 -0.827", "Cd -2.3 -0.813", "Cd -1.8 -0.697", "Cd -0.9 -0.679", "Cd -0.5 -0.687", "Cd 0.5 0.687", "Cd 0.9 0.679", "Cd 1.8 0.696", "Cd 2.3 0.813", "Cd 3.2 0.827", "Cd 3.6 0.823", "Cd 4.5 0.836", "Cd 5.0 0.832", "Cd 5.9 0.835", "Cd 6.3 0.828", "Cd 7.2 0.830", "Cd 7.7 0.829", "Cd 8.6 0.830"]}, "bonds_and_charges": {"about": "An ion's neighbours are the counter-ions within 1.27 times the mean of its three shortest bonds.", "in_a_domain": {"Cd": {"ions_by_number_of_neighbours": {"4": 2}, "shortest_mean_longest_bond_Å": [2.532, 2.534, 2.538], "least_and_most_Bader_charge": [0.94, 0.94]}, "S": {"least_and_most_Bader_charge": [-0.94, -0.94]}}, "within_2.9_Å_of_the_wall": {"Cd": {"ions_by_number_of_neighbours": {"4": 8}, "shortest_mean_longest_bond_Å": [2.501, 2.535, 2.581], "least_and_most_Bader_charge": [0.94, 0.94]}, "S": {"least_and_most_Bader_charge": [-0.95, -0.94]}}, "the_same_at_the_top_of_the_step": {"Cd": {"ions_by_number_of_neighbours": {"3": 1, "4": 8}, "shortest_mean_longest_bond_Å": [2.482, 2.53, 2.644], "least_and_most_Bader_charge": [0.94, 0.95]}, "S": {"least_and_most_Bader_charge": [-1.0, -0.93]}}}, "step": {"wall's_area_in_the_cell_Å2": 73.8, "images'_energies_meV": [0, 145, 289, 234, 243, 289, 182, 26, 0], "share_of_the_step's_dipole_by_formal_charges": [0.0, 0.13, 0.31, 0.44, 0.57, 0.69, 0.84, 0.96, 1.0], "furthest_move": "Cd, by 1.02 Å", "order": "The cell's 2 moving rows go one after another.", "field_that_would_tilt_every_image_below_the_start_to_first_order_MV_per_cm": 16.0}}, "in_r²SCAN": {"lattice_Å": {"a": 4.163, "c": 6.768}, "change_of_polarisation_as_the_wall_passes_by_Berry_phases_µC_per_cm2": 104.7}, "in_PBEsol": {"lattice_Å": {"a": 4.124, "c": 6.711}, "change_of_polarisation_as_the_wall_passes_by_Berry_phases_µC_per_cm2": 106.8}, "band_edges": {"about": "On the k-mesh, with the potentials lined up in the middles of the domains.", "r²SCAN+rVV10": {"gap_of_a_single_domain_eV": 1.613, "gap_of_the_cell_with_walls_eV": 1.629, "shifts_of_its_valence_and_conduction_edges_eV": [0.01, 0.03]}, "HSE06": {"gap_of_a_single_domain_eV": 2.181, "gap_of_the_cell_with_walls_eV": 2.2, "shifts_of_its_valence_and_conduction_edges_eV": [0.01, 0.03]}}, "structure_in_r²SCAN+rVV10": {"about": "The atoms within 5.5 Å of the plane where the domains were joined, in Å.", "cell": [[6.736, 0.0, 0.0], [0.0, 10.963, 0.0], [0.0, 3.905, 36.862]], "atoms": ["Cd -0.611 7.067 -5.033", "S 3.588 7.040 -5.035", "Cd 2.754 9.386 -4.588", "S 0.218 9.409 -4.557", "Cd -0.603 3.152 -3.662", "S 3.597 3.135 -3.698", "Cd 2.763 5.473 -3.219", "S 0.228 5.499 -3.227", "Cd -0.597 10.202 -2.284", "S 3.602 10.162 -2.328", "Cd 2.769 1.538 -1.946", "S 0.195 1.586 -1.860", "Cd -0.586 6.331 -0.997", "S 3.571 6.250 -0.964", "Cd 2.776 8.584 -0.549", "S 0.199 8.646 -0.473", "Cd 0.427 2.378 0.555", "S 3.003 2.316 0.478", "Cd 3.788 4.632 0.999", "S -0.369 4.713 0.966", "Cd 0.433 9.424 1.952", "S 3.007 9.376 1.866", "Cd 3.799 0.760 2.289", "S -0.400 0.800 2.334", "Cd 0.439 5.490 3.221", "S 2.974 5.464 3.229", "Cd 3.805 7.811 3.669", "S -0.396 7.827 3.703", "Cd 0.448 1.575 4.595", "S 2.984 1.553 4.563", "Cd 3.813 3.896 5.035", "S -0.386 3.922 5.036"]}, "run_times": ["r²SCAN+rVV10 relaxation of the unit cell in our DFT code, with starts or steps proposed by the learned potential PET-MAD, and its Berry phases (4 atoms): 83 s on 8 vCPUs (Intel Xeon).", "r²SCAN+rVV10 relaxations and elastic bands of a clean wall in our DFT code, with starts or steps proposed by the learned potential PET-MAD (108 atoms): 1,619 s on 16 vCPUs (AMD EPYC).", "r²SCAN+rVV10 single points in our DFT code, with a search for lower electronic states (108 atoms): 238 s on 16 vCPUs (Intel Xeon).", "LDA relaxation of the unit cell in our DFT code, with starts or steps proposed by the learned potential PET-MAD, and its Berry phases (4 atoms): 25 s on 8 vCPUs (AMD EPYC).", "LDA single points in our DFT code, with a search for lower electronic states (108 atoms): 144 s on 16 vCPUs (Intel Xeon).", "HSE06 relaxation of the unit cell in our DFT code, with starts or steps proposed by the learned potential PET-MAD (4 atoms): 45 s on 8 vCPUs (Intel Xeon).", "HSE06 single points in our DFT code, with a search for lower electronic states (108 atoms): 4,937 s on 16 vCPUs (Intel Xeon).", "r²SCAN relaxation of the unit cell in our DFT code, with starts or steps proposed by the learned potential PET-MAD, and its Berry phases (4 atoms): 82 s on 8 vCPUs (Intel Xeon).", "r²SCAN relaxations and elastic bands of a clean wall in our DFT code, with starts or steps proposed by the learned potential PET-MAD (108 atoms): 1,255 s on 16 vCPUs (Intel Xeon).", "r²SCAN single points in our DFT code, with a search for lower electronic states (108 atoms): 170 s on 16 vCPUs (Intel Xeon).", "PBEsol relaxation of the unit cell in our DFT code, with starts or steps proposed by the learned potential PET-MAD, and its Berry phases (4 atoms): 18 s on 8 vCPUs (AMD EPYC).", "PBEsol relaxations and elastic bands of a clean wall in our DFT code, with starts or steps proposed by the learned potential PET-MAD (108 atoms): 1,467 s on 16 vCPUs (Intel Xeon).", "PBEsol single points in our DFT code, with a search for lower electronic states (108 atoms): 94 s on 16 vCPUs (AMD EPYC)."]}